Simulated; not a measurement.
{"conductor": "Mo (bcc)", "boundary": "Σ7 (321)[-111] symmetric tilt boundary", "disorientation_deg": 38.2, "guest": "Ta", "series": ["The resistance that guests add to the Σ7 (321)[-111] symmetric tilt boundary of Mo (bcc)", "The resistance that Ta adds to conductors' grain boundaries"], "method": "Landauer transmission at zero bias between two semi-infinite perfect crystals, from plane-wave PAW DFT in our DFT code, in r²SCAN, PBEsol and LAK (the meta-GGA of Lebeda, Aschebrock and Kümmel), all on one structure. The junction's potential comes from a slab of 59 atoms, with about 15 Å or more of each crystal, k-points that span 38 Å or more, a Gaussian smearing of 0.1 eV and no search for lower electronic states. Each crystal's potential comes from a bulk run of its own. The plane waves fade out smoothly around 450 eV in r²SCAN, 300 eV in PBEsol and 570 eV in LAK. The conductance per area, G, is averaged over the electrons' energies at 300 K, with the atoms at rest, and is summed over 1,656 inequivalent k-points in r²SCAN, which the program refined. With G₁ and G₂ the perfect crystals' ballistic conductances, the specific resistance is 1/G − (1/G₁ + 1/G₂)/2, a formula that takes the arriving electrons' directions to be randomised. 1 fΩ m² is 10⁻¹⁵ Ω m². Those sizes and methods are of the cell with 5.38 guests per nm². The clean boundary has the same cutoffs, in its own repeat.", "structure_found_by": "The clean boundary is flat, ordered and at 0 K. 2,444 trials on interatomic potentials, ranked by the learned potential PET-MAD, proposed its forms. r²SCAN relaxed the best in a periodic bicrystal, whose boundaries are about 13 Å apart, and this is the lowest that ended soundly, or the simplest that ties with it. It was then set between two perfect crystals at r²SCAN's lattice, which were held at the offset of that bicrystal's grains, and r²SCAN relaxed the 20 Å between them again, in a slab with about 7 Å or more of each. At 1.08 guests per nm², a learned potential proposed the guest's sites, r²SCAN relaxed 7 of them, and the lowest sound one was taken. Each denser cell starts from that site in a smaller repeat, with no new search, so it needn't be the lowest form at its coverage, and whether it would form wasn't calculated. Every cell was relaxed as a bicrystal with guests at one of its two boundaries, whose grains could part and slide, and then between perfect crystals as the clean one was. The guests are an ordered array, and not a random one. The dilute guest had no moment over 0.1 μB, so no cell has spin.", "tests": "On 15 ordered grain boundaries in 11 conductors, 25 Å of each crystal in the slab changed the resistance by at most 0.5%. Relaxing a region about 10 Å thicker around each of those boundaries changed its resistance by at most 2%. As a second code, SIESTA with TBtrans repeated 200 of our smaller ordered boundaries in PBEsol, on the same structures and by the same formula. Of those, 95 had a guest, and 183 were drawn at random. It gave no result on 2 more. Our DFT code's whole resistance differed from SIESTA's by a median 1.3%, and by at most 20%. In seven null tests, in which the guest was the host's own atom in a shaken supercell, the resistance came within 1.5% of the clean boundary's, and our margin for a real change is twice that. Without the refined run, what the guests add in the main method moved by a median 0.2% of the clean boundary's resistance, and by at most 3%, in 51 cells of 19 cases. A null test at copper's coherent twin was then 3.6% off, so without that run the margin is 7% at a boundary that reflects under a tenth.", "lab_check": "We found no usable measurement of what a known amount of an impurity adds to a boundary's resistance. On elemental metals' clean boundaries this method missed its lab check, as in earlier studies, since real polycrystals resisted up to several times as much.", "the_dilute_site": {"about": "In r²SCAN, PBEsol and RPBE, on r²SCAN's structures, scaled to each method's lattice, at a fixed length and at 0 K. A negative energy favours the boundary over the guest's lowest site in the bulk. In 20 tests, twice the area moved such an energy by about 0.04 eV on average (3 to 6% of the mean size), and by 0.2 eV at most. The lab check above isn't of these energies.", "sort": "in place of Mo", "distance_from_the_boundary's_plane_A": 0.83, "segregation_energy_eV": {"r²SCAN": -0.16, "PBEsol": -0.18, "RPBE": -0.16}}, "by_coverage": [{"guests_per_nm2": 1.08, "guests'_spacing_along_their_rows_and_between_those_A": [9.3, 9.9], "doubts": ["Some of these results are doubtful; see the notes after them."], "results": {"r²SCAN": {"specific_resistance_fOhm_m2": 0.798, "conductance_per_fOhm_m2": 0.6107, "perfect_crystal's_ballistic_conductance_per_fOhm_m2": 1.19, "percent_of_channels_reflected": 48.8, "program's_estimate_of_the_k_sum's_error_in_the_conductance_percent": 0.8}, "PBEsol": {"specific_resistance_fOhm_m2": 0.765, "conductance_per_fOhm_m2": 0.6345, "perfect_crystal's_ballistic_conductance_per_fOhm_m2": 1.23, "percent_of_channels_reflected": 48.6, "program's_estimate_of_the_k_sum's_error_in_the_conductance_percent": 0.7}, "LAK": {"specific_resistance_fOhm_m2": 0.841, "conductance_per_fOhm_m2": 0.5836, "perfect_crystal's_ballistic_conductance_per_fOhm_m2": 1.15, "percent_of_channels_reflected": 49.1, "program's_estimate_of_the_k_sum's_error_in_the_conductance_percent": 0.8}}, "clean_boundary's_specific_resistance_fOhm_m2": {"r²SCAN": 0.767, "PBEsol": 0.738, "LAK": 0.802}, "added_resistance_fOhm_m2": {"r²SCAN": 0.032, "PBEsol": 0.027, "LAK": 0.039}, "added_as_percent_of_the_clean": {"r²SCAN": 4, "PBEsol": 4, "LAK": 5}, "agreement": "All 3 methods with a value have it raise the resistance, by 4% to 5%.", "in_r²SCAN": {"guest's_neighbours_within_1.25_times_its_shortest_bonds_A": {"Mo": [2.75, 2.76, 2.78, 2.82, 2.87, 3.03, 3.04, 3.09, 3.21, 3.22, 3.3, 3.39, 3.4, 3.43]}, "widening_over_the_clean_boundary_A": 0.0, "grains'_slide_from_the_start_A": 0.21, "largest_change_in_a_distance_under_3.5_A_from_the_start_A": 0.17, "guest's_Bader_charge_e": 0.67}, "notes_on_the_results": {"doubts": ["In r²SCAN and PBEsol and LAK this cell or the clean one lacks the second, refined self-consistent run, so their difference is less sure.", "In the transmission's longer slab r²SCAN leaves a force of 0.11 eV/Å on a relaxed atom."]}}, {"guests_per_nm2": 2.69, "guests'_spacing_along_their_rows_and_between_those_A": [5.5, 6.8], "doubts": ["Some of these results are doubtful; see the notes after them."], "results": {"r²SCAN": {"specific_resistance_fOhm_m2": 0.832, "conductance_per_fOhm_m2": 0.5981, "perfect_crystal's_ballistic_conductance_per_fOhm_m2": 1.19, "percent_of_channels_reflected": 49.8, "program's_estimate_of_the_k_sum's_error_in_the_conductance_percent": 0.7}, "PBEsol": {"specific_resistance_fOhm_m2": 0.791, "conductance_per_fOhm_m2": 0.6239, "perfect_crystal's_ballistic_conductance_per_fOhm_m2": 1.23, "percent_of_channels_reflected": 49.4, "program's_estimate_of_the_k_sum's_error_in_the_conductance_percent": 0.7}, "LAK": {"specific_resistance_fOhm_m2": 0.882, "conductance_per_fOhm_m2": 0.5694, "perfect_crystal's_ballistic_conductance_per_fOhm_m2": 1.14, "percent_of_channels_reflected": 50.2, "program's_estimate_of_the_k_sum's_error_in_the_conductance_percent": 0.7}}, "clean_boundary's_specific_resistance_fOhm_m2": {"r²SCAN": 0.767, "PBEsol": 0.738, "LAK": 0.802}, "added_resistance_fOhm_m2": {"r²SCAN": 0.065, "PBEsol": 0.053, "LAK": 0.08}, "added_as_percent_of_the_clean": {"r²SCAN": 9, "PBEsol": 7, "LAK": 10}, "agreement": "All 3 methods with a value have it raise the resistance, by 7% to 10%.", "in_r²SCAN": {"guest's_neighbours_within_1.25_times_its_shortest_bonds_A": {"Mo": [2.72, 2.74, 2.75, 2.82, 2.88, 3.06, 3.08, 3.1, 3.19, 3.22, 3.28, 3.34]}, "widening_over_the_clean_boundary_A": -0.01, "grains'_slide_from_the_start_A": 0.35, "largest_change_in_a_distance_under_3.5_A_from_the_start_A": 0.34, "guest's_Bader_charge_e": 0.68}, "notes_on_the_results": {"doubts": ["In r²SCAN and PBEsol and LAK this cell or the clean one lacks the second, refined self-consistent run, so their difference is less sure.", "In the transmission's longer slab r²SCAN leaves a force of 0.12 eV/Å on a relaxed atom."]}}, {"guests_per_nm2": 5.38, "guests'_spacing_along_their_rows_and_between_those_A": [2.7, 6.8], "doubts": ["Some of these results are doubtful; see the notes after them."], "results": {"r²SCAN": {"specific_resistance_fOhm_m2": 0.879, "conductance_per_fOhm_m2": 0.5818, "perfect_crystal's_ballistic_conductance_per_fOhm_m2": 1.19, "percent_of_channels_reflected": 51.2, "program's_estimate_of_the_k_sum's_error_in_the_conductance_percent": 0.7}, "PBEsol": {"specific_resistance_fOhm_m2": 0.831, "conductance_per_fOhm_m2": 0.6087, "perfect_crystal's_ballistic_conductance_per_fOhm_m2": 1.23, "percent_of_channels_reflected": 50.6, "program's_estimate_of_the_k_sum's_error_in_the_conductance_percent": 0.7}, "LAK": {"specific_resistance_fOhm_m2": 0.937, "conductance_per_fOhm_m2": 0.5529, "perfect_crystal's_ballistic_conductance_per_fOhm_m2": 1.15, "percent_of_channels_reflected": 51.8, "program's_estimate_of_the_k_sum's_error_in_the_conductance_percent": 0.7}}, "clean_boundary's_specific_resistance_fOhm_m2": {"r²SCAN": 0.767, "PBEsol": 0.738, "LAK": 0.802}, "added_resistance_fOhm_m2": {"r²SCAN": 0.113, "PBEsol": 0.093, "LAK": 0.135}, "added_as_percent_of_the_clean": {"r²SCAN": 15, "PBEsol": 13, "LAK": 17}, "agreement": "All 3 methods with a value have it raise the resistance, by 13% to 17%.", "in_r²SCAN": {"guest's_neighbours_within_1.25_times_its_shortest_bonds_A": {"Ta": [2.73, 2.73], "Mo": [2.74, 2.87, 2.87, 3.15, 3.17, 3.17, 3.19, 3.19, 3.23, 3.23]}, "widening_over_the_clean_boundary_A": 0.01, "grains'_slide_from_the_start_A": 0.4, "largest_change_in_a_distance_under_3.5_A_from_the_start_A": 0.41, "guest's_Bader_charge_e": 0.51}, "notes_on_the_results": {"doubts": ["From its start at the searched site the grains slid by 0.4 Å, and neighbours' distances changed by up to 0.4 Å. So the boundary has changed its form, and the added resistance includes that.", "In r²SCAN and PBEsol and LAK this cell or the clean one lacks the second, refined self-consistent run, so their difference is less sure.", "In the transmission's longer slab r²SCAN leaves a force of 0.12 eV/Å on a relaxed atom."]}}], "the_boundary": {"about": "In r²SCAN, for the clean boundary in the periodic bicrystal. A bond joins atoms within 3.8 Å. An atom is disturbed if its neighbours lie, as a root mean square, over a tenth of the shortest bond from their places in either grain.", "lattice_constants_A": [3.151, 3.151, 3.151], "energy_J_m2": 1.988, "excess_volume_A3_per_A2": 0.24, "repeat's_area_A2": 18.6, "the_boundary's_plane_is": "no mirror or glide plane", "disturbed_atoms_per_nm2": 32.3, "net_bonds_missing_per_nm2": 10.8, "shortest_distances_A": {"bicrystal": {"Mo–Mo": 2.5}, "bulk": {"Mo–Mo": 2.73}}}, "structure_at_5.38_guests_per_nm2": {"guest's_place_among_the_atoms_between_counted_from_0": 11, "repeat_in_the_plane_A": [[2.7287, 0.0, 0.0], [-0.9096, 6.8065, 0.0]], "lower_crystal": {"fills_the_heights_below_A": 3.268, "vectors_A": [[2.7287, 0.0, 0.0], [-0.9096, 6.8065, 0.0], [-0.9096, 2.4309, 0.8421]], "atoms_A": [["Mo", -0.021, 4.571, 6.215]]}, "atoms_between_A": [["Mo", 1.8, 4.079, 3.69], ["Mo", 0.883, 6.51, 4.524], ["Mo", 0.883, 2.134, 5.366], ["Mo", -0.027, 4.561, 6.211], ["Mo", -0.025, 0.193, 7.052], ["Mo", 1.8, 2.627, 7.907], ["Mo", 0.889, 5.053, 8.729], ["Mo", 0.898, 0.686, 9.563], ["Mo", -0.04, 3.121, 10.48], ["Mo", 1.794, 5.498, 11.191], ["Mo", 1.824, 1.224, 12.047], ["Ta", 0.862, 3.502, 13.499], ["Mo", -0.069, 6.083, 13.501], ["Mo", 1.826, 1.224, 14.954], ["Mo", 1.796, 5.499, 15.809], ["Mo", -0.038, 3.123, 16.515], ["Mo", 0.903, 0.689, 17.436], ["Mo", 0.892, 5.056, 18.273], ["Mo", 1.803, 2.627, 19.089], ["Mo", -0.025, 0.195, 19.949], ["Mo", -0.019, 4.564, 20.787], ["Mo", 0.887, 2.144, 21.636], ["Mo", 0.894, 6.513, 22.466]], "upper_crystal": {"fills_the_heights_above_A": 22.891, "vectors_A": [[-2.7287, 0.0, 0.0], [0.9096, -6.8065, 0.0], [0.9096, -2.4309, 0.8421]], "atoms_A": [["Mo", 1.8, 2.63, 19.101]]}}, "run_times": ["r²SCAN relaxation between two leads, in our DFT code, 2 runs (39 atoms): 66 to 108 s each on 16 vCPUs (AMD EPYC).", "r²SCAN relaxation of a bicrystal and its third vector, in our DFT code (150 atoms): 21 s on one H100.", "r²SCAN relaxation of a bicrystal and its third vector, in our DFT code (150 atoms): 181 s on 32 vCPUs (AMD EPYC).", "r²SCAN relaxation between two leads, in our DFT code, 2 runs (78 to 195 atoms): 16 to 27 s each on one H100.", "r²SCAN transmission in our DFT code, 2 runs (118 to 295 atoms): 143 to 627 s each on one H100.", "PBEsol transmission in our DFT code, 2 runs (118 to 295 atoms): 135 to 638 s each on one H100.", "LAK transmission in our DFT code, 2 runs (118 to 295 atoms): 220 to 853 s each on one H100.", "r²SCAN transmission in our DFT code, 2 runs (59 atoms): 1,238 to 2,226 s each on 16 vCPUs (AMD EPYC, Intel Xeon).", "PBEsol transmission in our DFT code, 2 runs (59 atoms): 732 to 1,383 s each on 16 vCPUs (AMD EPYC, Intel Xeon).", "LAK transmission in our DFT code, 2 runs (59 atoms): 1,917 to 2,984 s each on 16 vCPUs (AMD EPYC, AMD EPYC 9755).", "r²SCAN relaxation of a bicrystal and its third vector, in our DFT code, 4 runs (30 to 60 atoms): 48 to 177 s each on 16 vCPUs (AMD EPYC, Intel Xeon)."]}